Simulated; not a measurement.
{"formula": "Mn2RhZn", "space_group": "F-43m", "property": "altermagnetism and spin splitting", "method": {"name": "r²SCAN", "program": "dft", "known_error": "Its classing of a given order agreed with a second analysis for all 137 antiferromagnets in our tests, so it is as sure as the calculated order and structure."}, "notes": ["In the calculated order, spins are opposed in 3/4 of the Mn1–Mn2 pairs at 2.62 Å. An element's sites are numbered as they come in the structure. The real crystal's pattern can be another.", "The remaining notes are on the crystal's structure and ground state.", "r²SCAN can give a metal moments that are too large, or that the real one lacks, and can choose the wrong order.", "r²SCAN's large moments on Mn made several metals' volumes over 5% too large in our tests."], "caution": "The crystal's structure or ground state is in some doubt; see the notes after the results.", "structure": {"cell": {"a": 6.056}, "sites": [["Mn", "4a", 0, 0, 0], ["Mn", "4c", 0.25, 0.25, 0.25], ["Rh", "4b", 0.5, 0.5, 0.5], ["Zn", "4d", 0.75, 0.75, 0.75]], "relaxed_in": "r²SCAN", "starting_structure": "a calculated one from the Alexandria database"}, "values": {"is_altermagnet": false, "largest_spin_moment_within_a_sphere_μB": 3.79}, "ground_state": {"method": "r²SCAN", "program": "dft", "energy_above_hull_meV_per_atom": 30, "magnetic_order": "antiferromagnetic"}, "notes_on_the_results": {"notes": ["It isn't an altermagnet, since a translation takes one spin's atoms to the other's, which makes the two spins' bands the same at every k-point. None of the orders that were searched is one.", "The remaining notes are on the crystal's structure and ground state.", "In its magnetic order, a distortion strains the crystal by up to 1.2% and shifts atoms by up to 0.05 Å, which is averaged out in the structure that is given."]}}